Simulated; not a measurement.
{"formula": "NiMoO4·H2O", "space_group": "C2/c", "property": "relaxed structure and formation energy", "method": {"name": "r²SCAN+U (U = 2.4 eV on Ni and 2.7 eV on Mo)", "program": "dft", "known_error": "On oxides and halides with a U in our tests, it missed measured formation enthalpies by 0.03 eV per atom and volumes by 1% on average. Its competing phases and elements may have used any of our builds. Put on one zero, their energies agreed within 0.13 meV per atom in nine of ten, but about one magnetic run in fifty ended in another state."}, "notes": ["The hull is built from a list of measured and predicted phases of these elements, in the same method. Most of those were relaxed by a learned potential and then loosely by DFT, which in a few left the potential's cell as it was.", "The energies of the metals with a U, and of O₂, F₂ and Cl₂, each have a shift that is fitted to measured formation enthalpies.", "The formation energy leaves out zero-point energy, which matters with so much hydrogen.", "A label such as O1 counts that element's sites, in the structure's order.", "The formation energy is relative to Ni's fitted energy, Mo's fitted energy, O₂'s fitted energy and H₂ molecules.", "Our list of phases has no other structure of this formula, so none was compared.", "In our tests on oxides of divalent Mn or Ni, the gap in r²SCAN with a U was mostly too narrow, by up to 1.8 eV.", "r²SCAN+U can choose the wrong magnetic order, or give one to a crystal that really has none."], "values": {"formation_energy_eV_per_atom": -1.52, "energy_above_hull_meV_per_atom": 7, "band_gap_eV": 3.4, "gap_is_direct": true, "least_direct_gap_eV": 3.4, "density_g_per_cm3": 3.79, "volume_Å3_per_atom": 11.54, "magnetic_order": "antiferromagnetic", "kind_of_order_is_decided_in_this_method": true, "net_moment_μB_per_formula_unit": 0.0, "dimensions_of_bonding": 3, "is_polar": false, "nearest_neighbours_Å": {"O–H": 0.99, "Mo–O": 1.76, "Ni–O": 1.99}, "neighbours": {"Ni": "6 O (2 at 1.99, 2 at 2.03 and 2 at 2.20 Å) [NiO₆ octahedron, uneven bonds, angles 84 to 96°]", "Mo": "4 O (2 at 1.76 and 2 at 1.78 Å) [MoO₄ tetrahedron]", "O1": "2 H at 0.99 Å (105° apart) and 2 Ni at 2.20 Å (Ni–O–Ni 125°)", "O2": "1 Mo at 1.78 Å and 1 Ni at 2.03 Å (Mo–O–Ni 123°)", "O3": "1 Mo at 1.76 Å and 1 Ni at 1.99 Å (Mo–O–Ni 138°)", "H": "1 O at 0.99 Å, facing 1 O at 1.86 Å (O–H···O 164°)"}, "shortest_distances_of_other_pairs_Å": {"Ni–Mo": 3.35, "Ni–Ni": 3.89}, "lowest_mixture_of_other_formulas": [{"formula": "NiMoO4", "space_group": "P2/c", "share_of_atoms": 0.667, "formation_energy_eV_per_atom": -1.743, "structure_is_from": "the Materials Project"}, {"formula": "H2O", "space_group": "Cmc2_1", "share_of_atoms": 0.333, "formation_energy_eV_per_atom": -1.094, "structure_is_from": "the Materials Project"}], "energy_above_that_mixture_meV_per_atom": 7}, "structure": {"cell": {"a": 7.071, "b": 8.534, "c": 7.778, "beta": 117.77}, "sites": [["Ni", "4a", 0, 0, 0], ["Mo", "4e", 0, 0.3193, 0.25], ["O", "4e", 0, 0.8806, 0.25], ["O", "8f", 0.1244, 0.2041, 0.1412], ["O", "8f", 0.202, 0.435, 0.4292], ["H", "8f", 0.1249, 0.1898, 0.8062]], "relaxed_in": "r²SCAN+U (U = 2.4 eV on Ni and 2.7 eV on Mo)", "before_relaxation": {"source": "a calculated one from the Open Quantum Materials Database", "space_group": "C2/c", "cell": {"a": 6.991, "b": 8.107, "c": 7.483, "beta": 116.55}, "sites": [["Ni", "4a", 0, 0, 0], ["Mo", "4e", 0, 0.3318, 0.25], ["O", "4e", 0, 0.8732, 0.25], ["O", "8f", 0.1358, 0.209, 0.1441], ["O", "8f", 0.1989, 0.4496, 0.4441], ["H", "8f", 0.129, 0.2009, 0.8076]]}}, "notes_on_the_results": {"notes": ["DFT reaches this structure both by itself and after a learned potential has taken the relaxation's first steps. No distortion of lower symmetry was looked for, except any that an order of spins or orbitals brings, so the crystal may be unstable against one.", "Through its 6 O, Ni shares corners with 2 Ni (Ni–O–Ni 125°) and 4 Mo. Through its 4 O, Mo shares corners with 4 Ni.", "Occupations of the d shells' natural orbitals, out of 1 for each spin, with U = 2.7 eV on Mo and 2.4 eV on Ni: Ni, majority 1.00 × 3, 0.99, 0.98 and minority 1.00 × 2, 0.99, 0.15, 0.11; Mo, 0.41 × 2, 0.40, 0.39, 0.37 in both spins.", "The band gap is direct, at the zone-boundary point k = (0.5, 0.5, 0). Here k is in the reciprocal axes of the conventional cell."]}, "run_times": {"relaxation_and_ground_state": ["The learned potential PET-OMat, first guess at the structure, which DFT may not use (18 atoms): 8 s on 4 vCPUs (Intel Xeon).", "r²SCAN+U single point, 6 runs (18 atoms): from 18 s (48 k-points, light settings) to 36 s (48 k-points, spin-polarised) on 4 vCPUs (Intel Xeon), summing to 2.7 min.", "r²SCAN+U single point, 9 runs (spin-polarised): from 9 s (18 atoms, 48 k-points, light settings) to 29 s (18 atoms, 175 k-points) on 16 vCPUs (Intel Xeon), summing to 3.0 min.", "r²SCAN+U relaxation, 2 runs (18 atoms, spin-polarised, 7 steps): 19 s (36 k-points) and 20 s (48 k-points) on 16 vCPUs (Intel Xeon).", "r²SCAN+U single point with band energies, 3 runs (18 atoms, 175 k-points, spin-polarised): from 33 s (bands at 30 k-points) to 38 s (bands at 48 k-points) on 16 vCPUs (Intel Xeon), summing to 1.8 min.", "Together these used 98 vCPU-minutes."]}}